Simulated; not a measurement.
{"formula": "FeInO2Cl2", "space_group": "Pmm2", "property": "relaxed structure and formation energy", "method": {"name": "r²SCAN+U+rVV10 (U = 2.5 eV on Fe)", "program": "dft", "known_error": "On oxides and halides with a U in our tests, it missed measured formation enthalpies by 0.03 eV per atom and volumes by 2% on average. Its competing phases and elements may have used any of our builds. Put on one zero, their energies agreed within 0.13 meV per atom in nine of ten, but about one magnetic run in fifty ended in another state."}, "notes": ["The hull is built from a list of measured and predicted phases of these elements, in the same method. Most of those were relaxed by a learned potential and then loosely by DFT, which in a few left the potential's cell as it was.", "The energies of the metals with a U, and of O₂, F₂ and Cl₂, each have a shift that is fitted to measured formation enthalpies.", "A label such as O1 counts that element's sites, in the structure's order.", "The formation energy is relative to Fe's fitted energy, fcc In, O₂'s fitted energy and Cl₂'s fitted energy.", "Our list of phases has no other structure of this formula, so none was compared.", "A non-collinear magnetic order, of which none was calculated, may be lower.", "Its gap is called direct or indirect in the zone of the magnetic cell, which is twice as large as the crystal's primitive cell and folds its bands.", "In our tests on oxides, the gap in r²SCAN with a U missed measured ones by 0.5 eV on average, and was about as often too wide as too narrow.", "r²SCAN+U+rVV10 can choose the wrong magnetic order, or give one to a crystal that really has none."], "values": {"formation_energy_eV_per_atom": -1.525, "energy_above_hull_meV_per_atom": 72, "band_gap_eV": 2.57, "gap_is_direct": false, "least_direct_gap_eV": 2.6, "density_g_per_cm3": 4.24, "volume_Å3_per_atom": 17.87, "magnetic_order": "antiferromagnetic", "kind_of_order_is_decided_in_this_method": true, "net_moment_μB_per_formula_unit": 0.0, "dimensions_of_bonding": 2, "is_polar": true, "nearest_neighbours_Å": {"Fe–O": 2.02, "In–O": 2.08, "Fe–Cl": 2.4, "In–Cl": 2.5}, "neighbours": {"Fe": "4 O (2 at 2.02 and 2 at 2.11 Å) and 2 Cl at 2.40 Å [FeO₄Cl₂ octahedron, angles 80 to 109°]", "In": "4 O (2 at 2.08 and 2 at 2.24 Å) and 2 Cl at 2.50 Å", "O1": "2 Fe at 2.02 Å (152° apart) and 2 In at 2.24 Å", "O2": "2 In at 2.08 Å and 2 Fe at 2.11 Å", "Cl1": "2 In at 2.50 Å (87° apart)", "Cl2": "2 Fe at 2.40 Å (91° apart)"}, "shortest_distances_of_other_pairs_Å": {"Fe–In": 3.24, "Fe–Fe": 3.42, "In–In": 3.42}, "lowest_mixture_of_other_formulas": [{"formula": "Fe2O3", "space_group": "R-3c", "share_of_atoms": 0.417, "formation_energy_eV_per_atom": -1.715, "structure_is_from": "the Materials Project"}, {"formula": "InCl3", "space_group": "C2/m", "share_of_atoms": 0.333, "formation_energy_eV_per_atom": -1.377, "structure_is_by_analogy": true}, {"formula": "InOCl", "space_group": "Pmmn", "share_of_atoms": 0.25, "formation_energy_eV_per_atom": -1.695, "structure_is_from": "the Materials Project"}], "energy_above_that_mixture_meV_per_atom": 72}, "structure": {"cell": {"a": 3.424, "b": 3.912, "c": 8.004}, "sites": [["Fe", "1a", 0, 0, 0], ["In", "1d", 0.5, 0.5, 0.2415], ["O", "1b", 0, 0.5, 0.0619], ["O", "1c", 0.5, 0, 0.1539], ["Cl", "1b", 0, 0.5, 0.4688], ["Cl", "1c", 0.5, 0, 0.7893]], "relaxed_in": "r²SCAN+U+rVV10 (U = 2.5 eV on Fe)", "before_relaxation": {"source": "a calculated one from the Open Quantum Materials Database", "space_group": "Pmm2", "cell": {"a": 3.429, "b": 3.989, "c": 8.175}, "sites": [["Fe", "1a", 0, 0, 0], ["In", "1d", 0.5, 0.5, 0.2358], ["O", "1b", 0, 0.5, 0.0603], ["O", "1c", 0.5, 0, 0.1517], ["Cl", "1b", 0, 0.5, 0.4609], ["Cl", "1c", 0.5, 0, 0.7936]]}}, "notes_on_the_results": {"notes": ["DFT reaches this structure both by itself and after a learned potential has taken the relaxation's first steps. No distortion of lower symmetry was looked for, except any that an order of spins or orbitals brings, so the crystal may be unstable against one.", "Through its 4 O and 2 Cl, Fe shares edges with 2 Fe and 4 In, and corners with 2 Fe (Fe–O–Fe 152°). Through its 4 O and 2 Cl, In shares edges with 4 Fe and 2 In, and corners with 2 In (In–O–In 141°).", "The strongest bonds, judged by their lengths, form layers, and the shortest contact between those is Cl–Cl at 3.65 Å.", "Occupations of the d shells' natural orbitals, out of 1 for each spin, with U = 2.5 eV on Fe: Fe, majority 1.00 × 3, 0.99 × 2 and minority 0.28, 0.27, 0.12, 0.08, 0.07."]}, "run_times": {"relaxation_and_ground_state": ["The learned potential PET-OMat, first guess at the structure, which DFT may not use (6 atoms): 14 s on 4 vCPUs (Intel Xeon).", "r²SCAN+U+rVV10 single point, 17 runs: from 7 s (6 atoms, 60 k-points, light settings) to 22 s (24 atoms, 16 k-points, spin-polarised, light settings) on 4 vCPUs (Intel Xeon), summing to 4.2 min.", "r²SCAN+U+rVV10 single point (24 atoms, 3×3×3 k-mesh, spin-polarised, light settings): 12 s on 16 vCPUs (Intel Xeon).", "r²SCAN+U+rVV10 relaxation, 3 runs (6 atoms, spin-polarised): from 29 s (80 k-points, 2 steps) to 55 s (72 k-points, 9 steps) on 4 vCPUs (Intel Xeon), summing to 1.9 min.", "r²SCAN+U+rVV10 relaxation, 3 runs (spin-polarised): from 13 s (6 atoms, 336 k-points, 2 steps) to 18 s (12 atoms, 192 k-points, 2 steps) on 16 vCPUs (Intel Xeon), summing to 48 s.", "r²SCAN+U+rVV10 single point with band energies, 2 runs (12 atoms, 192 k-points, spin-polarised): 20 s (bands at 56 k-points) and 20 s (bands at 22 k-points) on 16 vCPUs (Intel Xeon).", "Together these used 52 vCPU-minutes."]}}